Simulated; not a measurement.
{"formula": "YTe3", "space_group": "Cmcm", "property": "the elastic constants, and the bulk, shear and Young's moduli, in a hybrid", "method": {"name": "small strains in a hybrid, starting from the crystal as relaxed in r²SCAN0", "program": "dft", "run_in": "r²SCAN0", "in_general": "The crystal is strained slightly along each independent direction, in the hybrid that relaxed it and its own magnetic order. Each cell's atoms are relaxed on a coarse k-mesh, and r²SCAN's change of stress on a fine one corrects for that, except in a magnetic or correlated insulator, or where a strain nearly closes r²SCAN's gap. The moduli are Hill's means at 0 K. The DFT code relaxes the crystal and each strained cell's atoms, and gives the stresses. Our own scripts combine them and fit the constants.", "caveats": ["Those differ slightly, which adds to the error of any difference between the runs, and can by itself fail a check."]}, "caution": "Some of these results are doubtful; see the notes after them.", "values": {"bulk_modulus_in_GPa": 41, "shear_modulus_in_GPa": null, "Young's_modulus_in_GPa": null}, "structure": {"cell": {"a": 4.297, "b": 26.103, "c": 4.319}, "sites": [["Y", "4c", 0, 0.1713, 0.25], ["Te", "4c", 0, 0.2935, 0.25], ["Te", "4c", 0, 0.5745, 0.25], ["Te", "4c", 0, 0.9252, 0.25]], "relaxed_in": "r²SCAN0", "starting_structure": "a calculated one from the Materials Project"}, "notes_on_the_results": {"notes": ["There are no reliable elastic constants in r²SCAN0. The stiffness against some strain depends too strongly on the k-mesh. With 100 k-points on the coarse mesh in place of 72, the bulk and shear moduli are 40.3 and 23.7 GPa, and single strains' stiffnesses move by up to 91%.", "A linear fit to the stresses all the same gives, in GPa, C₁₁ = 111, C₁₂ = 7.4, C₁₃ = 70.6, C₂₂ = 43.4, C₂₃ = 7.1, C₃₃ = 112, C₄₄ = 12.4, C₅₅ = 30.3, C₆₆ = 12.8 (atoms relaxed under strains of about 2%, x along a and y in the plane of a and b). Hill's mean of those gives a bulk modulus of 40.5 GPa and a shear modulus of 20.6 GPa. These numbers may be far off, and don't count as results.", "Of them, the bulk modulus does hold on both meshes."], "on_the_method": {"caveats": ["There are no reliable elastic constants in r²SCAN0. The stiffness against some strain depends too strongly on the k-mesh. With 100 k-points on the coarse mesh in place of 72, the bulk and shear moduli are 40.3 and 23.7 GPa, and single strains' stiffnesses move by up to 91%."]}}, "run_times": {"this_calculation": ["r²SCAN relaxation in a fixed cell for the elastic constants, 7 runs (8 atoms, 16×16×16 k-mesh): from 2.6 min (4 steps) to 14 min (7 steps) on 16 vCPUs, summing to 64 min.", "r²SCAN0 relaxation in a fixed cell for the elastic constants, 6 runs (8 atoms, 72 k-points): from 6.2 min (3 steps) to 15 min (4 steps) on 16 vCPUs, summing to 67 min.", "r²SCAN single point for the elastic constants, 12 runs (8 atoms): from 12 s (72 k-points) to 20 s (100 k-points) on 4 vCPUs (Intel Xeon), summing to 3.2 min.", "r²SCAN single point for the elastic constants, 6 runs (8 atoms, 16×16×16 k-mesh): 51 s to 2.9 min each on 16 vCPUs, summing to 10 min.", "r²SCAN0 single point for the elastic constants, 6 runs (8 atoms, 100 k-points): 2.8 to 6.7 min each on 16 vCPUs, summing to 29 min.", "Together these used 46 vCPU-hours."]}}